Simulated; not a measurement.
{"formula": "Rb2NbSBr5", "space_group": "I4mm", "property": "relaxed structure and formation energy", "method": {"name": "r²SCAN+rVV10", "program": "dft"}, "notes": ["A learned potential took the relaxation's first steps, and DFT finished it. No distortion of lower symmetry was looked for, except any that an order of spins or orbitals brings, so the crystal may be unstable against one.", "The hull is built from a list of measured and predicted phases of these elements, in the same method. Most of those were relaxed by a learned potential and then loosely by DFT, which in a few left the potential's cell as it was.", "In our tests the cohesive energies of 22 transition metals missed by 0.4 eV per atom on average, and a compound carries its elements' errors in proportion.", "A label such as Br1 counts that element's sites, in the structure's order.", "The formation energy is relative to bcc Rb, bcc Nb, orthorhombic S₈ and solid Br₂.", "Our list of phases has no other structure of this formula, so none was compared.", "The gap of a halide in r²SCAN+rVV10 is typically 25 to 35% too narrow, by our tests."], "structure": {"cell": {"a": 7.296, "c": 10.536}, "sites": [["Rb", "4b", 0, 0.5, 0], ["Nb", "2a", 0, 0, 0.2231], ["S", "2a", 0, 0, 0.0156], ["Br", "2a", 0, 0, 0.4885], ["Br", "8c", 0.2474, 0.2474, 0.2516]], "relaxed_in": "r²SCAN+rVV10", "before_relaxation": {"source": "a calculated one from the Alexandria database", "space_group": "I4mm", "cell": {"a": 7.527, "c": 11.05}, "sites": [["Rb", "4b", 0, 0.5, 0], ["Nb", "2a", 0, 0, 0.2251], ["S", "2a", 0, 0, 0.0255], ["Br", "2a", 0, 0, 0.4814], ["Br", "8c", 0.2423, 0.2423, 0.2514]]}}, "values": {"formation_energy_eV_per_atom": -1.495, "energy_above_hull_meV_per_atom": 0, "cohesive_energy_eV_per_atom": 3.6, "band_gap_eV": 1.42, "gap_is_direct": false, "least_direct_gap_eV": 1.44, "density_g_per_cm3": 4.12, "volume_Å3_per_atom": 31.16, "magnetic_order": "none", "dimensions_of_bonding": 3, "is_polar": true, "nearest_neighbours_Å": {"Nb–S": 2.19, "Nb–Br": 2.57, "Rb–Br": 3.65}, "neighbours": {"Rb": "10 Br (2 at 3.65, 4 at 3.68 and 4 at 3.70 Å) and 2 S at 3.65 Å [RbBr₁₀S₂ cuboctahedron]", "Nb": "1 S at 2.19 Å and 5 Br (4 at 2.57 and 1 at 2.80 Å) [NbSBr₅ octahedron, uneven bonds, angles 83 to 97°]", "S": "1 Nb at 2.19 Å and 4 Rb at 3.65 Å", "Br1": "1 Nb at 2.80 Å and 4 Rb at 3.65 Å", "Br2": "1 Nb at 2.57 Å and 4 Rb (2 at 3.68 and 2 at 3.70 Å)"}, "lowest_mixture_of_other_formulas": [{"formula": "Rb2NbBr6", "space_group": "I4/mmm", "share_of_atoms": 0.5, "formation_energy_eV_per_atom": -1.533, "structure_is_by_analogy": true}, {"formula": "Rb5Nb2S4Br9", "space_group": "Immm", "share_of_atoms": 0.444, "formation_energy_eV_per_atom": -1.511, "structure_is_by_analogy": true}, {"formula": "NbS2Br2", "space_group": "C2/m", "share_of_atoms": 0.056, "formation_energy_eV_per_atom": -1.01, "structure_is_from": "the Materials Project"}], "energy_above_that_mixture_meV_per_atom": 0}, "notes_on_the_results": {"notes": ["No moments survive from a start with parallel spins.", "The band gap is indirect, from Γ to the zone-boundary point k = (0, 0, 1). The least direct gap lies at Γ. Here k is in the reciprocal axes of the conventional cell."], "on_the_method": {"known_error": "On compounds with a large volume per atom in our tests, it missed measured formation enthalpies by 0.06 eV per atom and volumes by 1.7% on average. Its competing phases and elements may have used any of our builds. Put on one zero, their energies agreed within 0.13 meV per atom in nine of ten, but about one magnetic run in fifty ended in another state."}}, "run_times": {"relaxation_and_ground_state": ["The learned potential PET-MAD, first guess at the structure, which DFT may not use (9 atoms): 19 s on 4 vCPUs (AMD EPYC).", "r²SCAN+rVV10 single point, 2 runs (9 atoms): 7 s (5×5×5 k-mesh) and 8 s (3×3×3 k-mesh, spin-polarised) on 4 vCPUs (AMD EPYC).", "r²SCAN+rVV10 relaxation (9 atoms, 3×3×3 k-mesh, 7 steps): 32 s on 4 vCPUs (Intel Xeon).", "r²SCAN+rVV10 single point with band energies, 2 runs (9 atoms, 75 k-points): 21 s (bands at 43 k-points) and 22 s (bands at 11 k-points) on 4 vCPUs (Intel Xeon).", "Together these used 7.3 vCPU-minutes."]}}